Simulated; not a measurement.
{"formula": "SnIr2S5", "space_group": "P2/m", "property": "relaxed structure and formation energy", "method": {"name": "r²SCAN+rVV10", "program": "dft", "known_error": "On layered crystals in our tests, it missed measured formation enthalpies by 0.08 eV per atom and volumes by 1.9% on average. Its competing phases and elements may have used any of our builds. Put on one zero, their energies agreed within 0.13 meV per atom in nine of ten, but about one magnetic run in fifty ended in another state."}, "notes": ["A learned potential took the relaxation's first steps, and DFT finished it. No distortion of lower symmetry was looked for, except any that an order of spins or orbitals brings, so the crystal may be unstable against one.", "The values with spin–orbit coupling rest on a further run, with no atom moved. All the others leave it out.", "The hull is built from a list of measured and predicted phases of these elements, in the same method. Most of those were relaxed by a learned potential and then loosely by DFT, which in a few left the potential's cell as it was.", "In our tests the cohesive energies of 22 transition metals missed by 0.4 eV per atom on average, and a compound carries its elements' errors in proportion.", "A label such as Ir1 counts that element's sites, in the structure's order.", "Our list of phases has no other structure of this formula, so none was compared.", "The gap in r²SCAN+rVV10 is typically 20 to 30% too narrow, by our tests."], "values": {"formation_energy_eV_per_atom": -0.555, "energy_above_hull_meV_per_atom": 0, "cohesive_energy_eV_per_atom": 4.81, "band_gap_eV": 1.2, "gap_is_direct": false, "least_direct_gap_eV": 1.36, "density_g_per_cm3": 7.11, "volume_Å3_per_atom": 19.37, "magnetic_order": "none", "formation_energy_with_spin_orbit_eV_per_atom": -0.55, "band_gap_with_spin_orbit_eV": 1.21, "least_direct_gap_with_spin_orbit_eV": 1.38, "dimensions_of_bonding": 2, "is_polar": false, "nearest_neighbours_Å": {"S–S": 2.24, "Ir–S": 2.32, "Sn–S": 2.39}, "neighbours": {"Sn": "3 S (2 at 2.39 and 1 at 2.52 Å) and 1 Ir at 2.62 Å [SnS₃, with angles of 97 and 106°]", "Ir1": "5 S (1 at 2.32, 2 at 2.33 and 2 at 2.40 Å) and 1 Sn at 2.62 Å", "Ir2": "6 S at 2.32 to 2.40 Å [IrS₆ octahedron, angles 81 to 101°]", "S1": "2 Ir at 2.40 Å and 1 Sn at 2.52 Å", "S2 and S3": "1 S at 2.24 to 2.36 Å and 3 Ir at 2.32 to 2.37 Å", "S4": "2 Sn at 2.39 Å (97° apart)", "S5": "3 Ir (1 at 2.38 and 2 at 2.40 Å)"}, "shortest_distances_of_other_pairs_Å": {"Sn–Sn": 3.59, "Ir–Ir": 3.59}, "lowest_mixture_of_other_formulas": [{"formula": "IrS2", "space_group": "Pnma", "share_of_atoms": 0.643, "formation_energy_eV_per_atom": -0.531, "structure_is_from": "the Materials Project"}, {"formula": "SnS2", "space_group": "P-3m1", "share_of_atoms": 0.214, "formation_energy_eV_per_atom": -0.521, "structure_is_from": "the Materials Project"}, {"formula": "Sn3Ir2S3", "space_group": "R-3", "share_of_atoms": 0.143, "formation_energy_eV_per_atom": -0.567, "structure_is_from": "Alexandria"}], "energy_above_that_mixture_meV_per_atom": -22}, "structure": {"cell": {"a": 7.27, "b": 3.59, "c": 12.171, "beta": 102.78}, "sites": [["Sn", "2m", 0.1696, 0, 0.3439], ["Ir", "2m", 0.2499, 0, 0.1441], ["Ir", "2n", 0.2559, 0.5, 0.8526], ["S", "2m", 0.1842, 0, 0.7189], ["S", "2m", 0.3424, 0, 0.9737], ["S", "2n", 0.0427, 0.5, 0.0992], ["S", "2n", 0.245, 0.5, 0.4757], ["S", "2n", 0.4618, 0.5, 0.2154]], "relaxed_in": "r²SCAN+rVV10", "before_relaxation": {"source": "a guess, made by putting other elements into another crystal's structure, and relaxing or resizing it with learned potentials", "space_group": "P2/m", "cell": {"a": 7.315, "b": 3.618, "c": 12.639, "beta": 102.5}, "sites": [["Sn", "2m", 0.1657, 0, 0.3311], ["Ir", "2m", 0.2485, 0, 0.1388], ["Ir", "2n", 0.259, 0.5, 0.8572], ["S", "2m", 0.1865, 0, 0.729], ["S", "2m", 0.3447, 0, 0.9736], ["S", "2n", 0.042, 0.5, 0.0959], ["S", "2n", 0.2395, 0.5, 0.4577], ["S", "2n", 0.4567, 0.5, 0.2049]]}}, "notes_on_the_results": {"notes": ["Through its 3 S, Sn shares corners with 2 Sn (Sn–S–Sn 97°) and 2 Ir. Through its 5 S, Ir1 shares edges with 2 Ir, and corners with 6 Ir (Ir–S–Ir 114 to 121°). Through its 6 S, Ir2 shares edges with 2 Ir, and corners with 2 Sn and 6 Ir (Ir–S–Ir 114 to 121°).", "The strongest bonds, judged by their lengths, form layers, and the shortest contact between those is S–S at 3.57 Å.", "The formation energy is relative to grey Sn, fcc Ir and orthorhombic S₈.", "No moments survive from a start with parallel spins.", "The band gap is indirect, from the zone-boundary point k = (0, 0, 0.5) to the zone-boundary point k = (0.5, 0.5, −0.5). The least direct gap lies at the zone-boundary point k = (0, 0, 0.5). Here k is in the reciprocal axes of the conventional cell."]}, "run_times": {"relaxation_and_ground_state": ["The learned potential PET-MAD, first guess at the structure, which DFT may not use (16 atoms): 17 s on 4 vCPUs (AMD EPYC).", "r²SCAN+rVV10 single point, 2 runs (16 atoms): 11 s (24 k-points) and 20 s (30 k-points, spin-polarised) on 4 vCPUs (AMD EPYC).", "r²SCAN+rVV10 relaxation, 2 runs (16 atoms): 13 s (120 k-points, 2 steps) and 14 s (30 k-points, 11 steps) on 16 vCPUs (AMD EPYC).", "r²SCAN+rVV10 single point with band energies, 2 runs (16 atoms, 36 k-points): 9 s (bands at 36 k-points) and 12 s (bands at 92 k-points) on 16 vCPUs (AMD EPYC).", "r²SCAN+rVV10 single point with band energies (16 atoms, 36 k-points, bands at 10 k-points): 12 s on 4 vCPUs (AMD EPYC).", "r²SCAN+rVV10+SOC single point with band energies (16 atoms, 24 k-points, bands at 11 k-points): 13 s on 16 vCPUs (AMD EPYC).", "Together these used 20 vCPU-minutes."]}}